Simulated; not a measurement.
{"formula": "Hf5MnSb2", "space_group": "I4/mcm", "property": "magnetic ground state among collinear orders", "method": {"name": "r²SCAN", "program": "dft", "known_error": "On metals of V to Ni other than oxides and halides in our tests, it told rightly whether a magnet has a net moment or is an antiferromagnet in 82 of 96, made strong magnets' net moments 14% too large on average, and gave moments to 13 of 22 that have no magnetic order. Its competing phases and elements may have used any of our builds. Put on one zero, their energies agreed within 0.13 meV per atom in nine of ten, but about one magnetic run in fifty ended in another state."}, "notes": ["The moments are spins alone, and a site's is that within a sphere whose radius is about 0.4 of its atom's shortest bond.", "A label such as Hf1 counts that element's sites, in the structure's order.", "The values with spin–orbit coupling rest on a further run, with no atom moved and the spins started along c. All the others leave it out.", "The polarisation is averaged over about 0.1 eV.", "Moments that are too large can reverse the polarisation's sign, as they do in iron.", "In our tests r²SCAN made most magnetic metals' net moments too large, a few by over half. A weak moment can be several times too large, and even a large one may not be real."], "caution": "Some of these results are doubtful; see the notes after them.", "structure": {"cell": {"a": 10.957, "c": 5.512}, "sites": [["Hf", "4b", 0, 0.5, 0.25], ["Hf", "16k", 0.0733, 0.2054, 0], ["Mn", "4a", 0, 0, 0.25], ["Sb", "8h", 0.1634, 0.6634, 0]], "relaxed_in": "r²SCAN", "starting_structure": "a calculated one from the Materials Project"}, "values": {"magnetic_order": "ferromagnetic", "kind_of_order_is_decided_in_this_method": false, "net_moment_μB_per_formula_unit": 1.81, "magnetisation_T": 0.13, "site_moments_μB": {"Hf1": 0.13, "Hf2": -0.15, "Mn": 2.62}, "spin_polarisation_at_fermi_level_percent": 29, "with_spin_orbit": {"sizes_of_spin_moments_μB": {"Hf": 0.14, "Mn": 2.63}, "net_spin_moment_μB_per_formula_unit": 1.75}, "without_it_on_the_same_k_points": {"sizes_of_spin_moments_μB": {"Hf": 0.14, "Mn": 2.63}, "net_spin_moment_μB_per_formula_unit": 1.76}, "list_of_orders": [{"order": "parallel spins", "energy_meV_per_magnetic_atom": 0}, {"order": "spins opposed in none of the Mn–Mn pairs at 2.76 Å and 3/4 at 7.75 Å", "energy_meV_per_magnetic_atom": 7.0}, {"order": "spins opposed in none of the Mn–Mn pairs at 2.76 Å and all at 7.75 Å", "energy_meV_per_magnetic_atom": 9.4}, {"order": "spins opposed in none of the Mn–Mn pairs at 2.76 Å and half at 7.75 Å", "energy_meV_per_magnetic_atom": 9.6}, {"order": "spins opposed in all of the Mn–Mn pairs at 2.76 Å and none at 7.75 Å", "energy_meV_per_magnetic_atom": 49}]}, "ground_state": {"method": "r²SCAN", "program": "dft", "energy_above_hull_meV_per_atom": 5}, "notes_on_the_results": {"notes": ["By their coarse meshes of k-points, the list's energies can be several meV off.", "The magnetic order is undecided, since the lowest states are too close to rank with confidence. One of them has opposed spins and no net moment, and the values are for another.", "This is the lowest state found from 14 collinear starts. The list's distances and energies, per Mn, are from rougher runs with fewer k-points, on the structure relaxed from parallel spins. With the two compared states relaxed and with the full k-points, the best other state (spins opposed in all of the pairs at 2.76 Å and none at 7.75 Å) lies 1.8 meV per Mn higher. The list leaves out further states, from +60 up."]}}